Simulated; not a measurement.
{"formula": "ThNI", "space_group": "P4/nmm", "property": "point defect", "of": {"defect": "Nd on Th's site"}, "method": {"name": "HSE06 supercell at one k-point, with the atoms held where r²SCAN+rVV10 left them after a search in PBEsol, and corrected for its size, with the 4f electrons of Nd held in the core, as many as Nd³⁺ has", "program": "VASP 6.6.1, with our DFT code for the band gap and the permittivities, and pydefect 0.10.1 for the correction", "known_error": "This sort of defect wasn't checked systematically, but donors' levels deeper than 0.1 eV were 0.3 eV from measured ones on average, and anion vacancies' 0.5 eV; any level at which the 4f shell of Nd gains or loses an electron is missing, and so is any charge that needs one."}, "notes": ["This Nd has no valence electron left to give once the defect's charge is −1, so at +3 the further holes are on the host's atoms, some of which may have formed a new bond. Only the nearest neighbours are listed, so longer bonds may be left out.", "The remaining notes are on the crystal's structure and ground state.", "The gap in r²SCAN+rVV10 is typically 20 to 30% too narrow, by our tests.", "With spin–orbit coupling a gap in r²SCAN+rVV10 is usually too narrow, so it needn't be nearer the real one than the gap without."], "caution": "Some of these results are doubtful; see the notes after them.", "structure": {"origin_choice": 2, "cell": {"a": 4.108, "c": 9.267}, "sites": [["Th", "2c", 0.25, 0.25, 0.1227], ["N", "2a", 0.75, 0.25, 0], ["I", "2c", 0.25, 0.25, 0.6643]], "relaxed_in": "r²SCAN+rVV10", "starting_structure": "a calculated one from the Materials Project"}, "values": {"host_band_gap_eV": 3.71, "stable_charges": [3, -1], "transition_levels": [{"charges": "+3/-1", "above_valence_band_eV": 0.78, "below_conduction_band_eV": 2.94}]}, "ground_state": {"method": "r²SCAN+rVV10", "program": "our DFT code", "energy_above_hull_meV_per_atom": 0, "magnetic_order": "none"}, "notes_on_the_results": {"notes": ["Charges from +3 to −1 were calculated, in a supercell of 48 atoms whose images lie 11.6 Å apart. There, at one k-point, VASP relaxed twelve defect structures with PBEsol, and then, with r²SCAN+rVV10, the best at each charge that the defect held. A relaxation stops, often at its first step in the second functional, once it is predicted to gain under 4 meV more in the first or 8 meV in the second, and that gain is counted. One that runs out of steps may have up to 50 meV left. The size correction (after Kumagai and Oba) uses a static permittivity of 7 to 22 by axis.", "VASP then ran HSE06 on four of the defect's structures and on the perfect cell, with the atoms held. Those are the states that were stable in r²SCAN or might become so, and the hybrid hasn't tested any other charge. The valence-band top is the perfect cell's highest level, moved by r²SCAN's step from its k-point to the true top, and the gap of 3.7 eV is HSE06's by our DFT code. These values leave out spin–orbit coupling, which narrows the ground state's gap by 0.24 eV.", "As the Fermi level rises through the gap, the defect's charge goes from +3 to −1. (+3/−1) lies 0.78 eV above the valence-band top and 2.94 eV below the conduction-band bottom. It takes more than one electron at once (negative U), and there the charge +2 lies 0.12 eV higher, +1 lies 0.93 eV higher and 0 lies 0.72 eV higher by a hydrogen-like estimate.", "Counting from the valence-band top, the study from r²SCAN+rVV10's energies, in the same gap, has (+3/−1) at 0.71 eV.", "At a charge of −1, it has 4 N at 2.42 Å, where Th had 4 N at 2.35 Å. At a charge of +3, it has 4 N at 2.44 Å and 3 I at 3.23 to 3.32 Å, where Th had 4 N at 2.35 Å and 2 I at 3.51 Å, and lies 0.5 Å off the site, and 2 N atoms have moved 0.8 Å off their sites.", "At a charge of +3, HSE06 leaves a force of 2.5 eV/Å, net of any in the perfect cell, on an atom, so that state might gain up to some tenths of an eV by relaxing.", "The 4f electrons of Nd are held in the core, so any band edge, level or trapping that they would bring is left out. Much of the conduction-band bottom lies on Th, whose 5f levels r²SCAN+rVV10 misplaces, so the defect's levels are less sure than usual.", "HSE06 often makes so wide a gap too narrow, by a few tenths of an eV or, in the widest, by over 2 eV, so levels may lie further from one edge or both than is given, and one just inside the true gap may be missed."]}, "run_times": {"this_property": ["Our DFT code, r²SCAN single point, 2 runs (6 atoms): 3 s (64 k-points) and 8 s (256 k-points) on 4 vCPUs (Intel Xeon).", "Our DFT code, r²SCAN single point with band energies, 3 runs (6 atoms): from 4 s (64 k-points, bands at 10 k-points) to 9 s (64 k-points, bands at 55 k-points) on 4 vCPUs (Intel Xeon), summing to 18 s.", "Our DFT code, HSE06 single point with band energies (6 atoms, 36 k-points, bands at 2 k-points): 18 s on 16 vCPUs (Intel Xeon).", "Our DFT code, r²SCAN DFPT Γ-point phonons, permittivity and Born charges with their ground state (6 atoms, 64 k-points, 64-point k-mesh for the field's response in a reduced basis): 2.0 min on 4 vCPUs (Intel Xeon).", "pydefect, finite-size charge corrections, 18 runs: 2 to 3 s each on 4 vCPUs (AMD EPYC), summing to 44 s.", "Its runs, timed or not, include those on the perfect crystal, and the semilocal search for the defect's structures."]}}